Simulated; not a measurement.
{"formula": "NaGaUO5", "space_group": "C2/c", "property": "refractive index and optical absorption", "method": {"name": "r²SCAN by independent particles, moved to HSE06's gap, without excitons, local fields, phonons or spin–orbit coupling", "program": "dft", "known_error": "In our tests on 54 crystals with direct gaps over 1.2 eV, it missed the refractive index measured below the gap by 3% on average, while Abbe numbers were about a quarter too high, and absorption near the edge was often only half the measured."}, "notes": ["The onsets share the error of HSE06's gap. In our three tests on gaps that end in an empty f level, HSE06 without spin–orbit coupling lay 0 to 1.1 eV above the measured optical gap.", "The remaining notes are on the crystal's structure and ground state.", "Where empty 5f levels set the gap, that in r²SCAN can be far narrower than a hybrid functional's, and we haven't tested it against measurement.", "With spin–orbit coupling a gap in r²SCAN is usually too narrow, so it needn't be nearer the real one than the gap without."], "caution": "Some of these results are doubtful; see the notes after them.", "structure": {"cell": {"a": 6.982, "b": 9.335, "c": 7.881, "beta": 114.82}, "sites": [["Na", "4e", 0, 0.3348, 0.25], ["Ga", "4e", 0, 0.6872, 0.25], ["U", "4a", 0, 0, 0], ["O", "4e", 0, 0.0816, 0.25], ["O", "8f", 0.1109, 0.1972, 0.6249], ["O", "8f", 0.1931, 0.4366, 0.9148]], "relaxed_in": "r²SCAN", "starting_structure": "a calculated one from the Alexandria database"}, "values": {"refractive_index_at_long_wavelengths": 1.92, "electronic_permittivity": 3.68, "refractive_index_at_589_nm": 1.97, "refractive_index_at_589_nm_by_polarisation": {"along b": 1.95, "at 3° from a": 1.96, "nearly perpendicular to the ab plane": 2.0}, "birefringence_at_long_wavelengths": 0.034, "birefringence_at_589_nm": 0.044, "abbe_number": 25, "onset_of_direct_absorption_at_1_per_μm_eV": 4.35, "onset_above_band_gap_eV": 0.48, "onset_of_direct_absorption_at_10_per_μm_eV": 4.66, "direct_absorption_at_589_nm_per_μm": 0, "efficiency_of_an_ideal_solar_cell_0.5_μm_thick_by_direct_absorption_percent": 0.0}, "ground_state": {"method": "r²SCAN", "program": "dft", "energy_above_hull_meV_per_atom": 63, "magnetic_order": "none"}, "notes_on_the_results": {"notes": ["Every transition is moved up by 1.63 eV, which makes the least direct gap 3.87 eV, as in HSE06. That is also its band gap.", "The transition across r²SCAN's least direct gap, at Γ, is forbidden or nearly so: its Kane energy 2|p|²/m is under 0.01 eV. No transition at that point up to 3.0 eV higher has a mean Kane energy of 1 eV.", "Direct absorption that is under 1 per μm, but can still matter in a thick piece, begins at the least direct gap of 3.87 eV.", "Some polarisation reaches 1 per μm at 4.10 eV, but from 4.14 to 4.32 eV none does, and only at 4.48 eV do they all. The first polarisation lies along b and the last at 37° from a, 90° apart. In between, the strongest absorption falls back to 0.47 per μm, at 4.25 eV.", "Up to 11 eV, the mean ε₂, smoothed by 0.1 eV, has peaks of 3.4 at 4.9 eV, 4.9 at 7.9 eV and 2.9 at 9.8 eV.", "With an empty 5f shell, the real absorption can begin far under HSE06's gap. UO₃'s begins about 1 eV under it (Wei et al., Chem. Sci. 16, 6744, 2025), and uranyl salts absorb from 2.5 eV (Skrodzki et al., Sci. Rep. 8, 11629, 2018), though our HSE06 gives UO₂F₂ a gap of 5.0 eV. If p, d or f levels of uranium form a band edge, spin–orbit coupling mixes them, which can brighten a weak or forbidden transition, though not one that parity forbids, and can shrink the spread between polarisations. r²SCAN misplaces the f levels of uranium, so the transitions from or to them are unreliable.", "Spin–orbit coupling, which is left out, narrows the least direct gap by 0.40 eV, and may move the onsets by as much.", "A weaker band lies below the main absorption, and the onset at 1 per μm may be either's."]}, "run_times": {"this_property": ["HSE06 single point with band energies (16 atoms, 45 k-points, bands at 5 k-points): 2.0 min on 16 vCPUs (Intel Xeon).", "r²SCAN single point with independent-particle optics (16 atoms, 84 k-points, 140 bands, k·p interpolation between the k-points): 3.6 min on 4 vCPUs (Intel Xeon).", "r²SCAN single point with independent-particle optics (16 atoms, 84 k-points, 1 k-point for the optics, 48 empty bands): 79 s on 4 vCPUs (Intel Xeon).", "Together these used 52 vCPU-minutes."]}}